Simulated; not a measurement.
{"material": "amorphous Ta₀.₆Si₀.₄O₂.₃ on In₂AsP", "family": "amorphous insulators on silicon, germanium and other cubic channels", "design": {"channel": "In2AsP", "host": "Ta", "guest": "Si", "share": 0.4, "nitrogen": 0}, "what": "one periodic stack of amorphous Ta₀.₆Si₀.₄O₂.₃ and In₂AsP(001), with two interfaces", "formula": "In48Ta28As20O120P20Si19", "method": "A stack is periodic, with two abrupt interfaces on In₂AsP(001), and has no native oxide, interlayer, hydrogen or fixed charge. Both of the channel's faces end in In. The insulator has just enough extra anions to take the electrons of the faces' cut bonds. The channel is an unstrained, ordered cell of eight atoms, and not a random alloy. The insulator was melted and quenched between the faces by the learned potential PET-MAD, with every mass set to 25 u, under restraints that keep the channel whole, its back bonds free of anions, the anions apart and the film unpolarised. Then r²SCAN relaxed it for up to about eight steps at one k-point, with the channel's inner planes held, and lined up the two sides by the potentials at their atoms. The insulator's edges are medians over 6 cells of the glass alone, which PET-MAD quenched and r²SCAN relaxed. They are from PBE0 with 1/ε∞ of exact exchange, in one snapshot of PET-MAD's zero-point and 300 K vibrations. The channel's edges are HSE06's at r²SCAN's lattice, with the valence edge raised as spin–orbit coupling raises r²SCAN's. The code is our DFT code, but for the channel's lattice and spin–orbit shift and the glass's ε∞, which are VASP's.", "check_against_measurements": {"summary": "This method failed its check, against internal photoemission from one group on 12 channels and photoemission from seven groups on silicon. Between channels, a change in the insulator's conduction edge over the channel's valence edge was 0.68 eV off (root mean square), where 0.5 was allowed and predicting no change gives 0.70. A change of insulator was 0.69 eV off for electrons, against 0.64, and 0.87 for holes, against 0.92. Without silica, both were about twice as far off as predicting no change. Against internal photoemission, the conduction edges of insulators other than silica lay 0.5 eV too low on silicon, on average, and 0.5 eV too high on germanium. Barriers for holes were 0.7 eV too high on average, and Al₂O₃'s and HfO₂'s on silicon 0.9 to 2.3 eV too high. Nine of the alloy channels weren't compared, SiGe among them. The channel's gap, which the barrier for electrons subtracts, is unchecked, as are the density, the permittivity and the bonds.", "properties": {}}, "caveats": ["The potential feels no long-range field, and it sets where the ions near the interface end up, and so the interface's dipole. Melting eight pairs again in r²SCAN moved their mean barriers by up to 0.7 eV, and the standard errors leave that out.", "A stack has a gap if r²SCAN gives it over 0.3 eV at its one k-point. The others are averaged in, and the mean is unsound if they are the majority.", "By our own rule, a cell is partly crystallised if its cations' strongest Bragg peak is over half a perfect crystal's. Glassy ones have 0.15 to 0.4 of it, and some lie between.", "The hybrid's gaps of these glasses can miss those of real films by about 2 eV either way. Silica's is 9.9 eV against a measured 8.9 (Afanas'ev and Stesmans, 2000)."], "this_stack": {"electron_barrier_ev": 2.858, "hole_barrier_ev": 2.777, "r2scan_gap_at_one_k_point_ev": 1.528}, "mean_of_all_stacks": {"electron_barrier_ev": 2.544, "hole_barrier_ev": 3.091, "percent_with_a_gap": 100.0}, "partly_crystallised": false, "strongest_bragg_peak_of_the_cations": 0.206, "mean_atom_of_the_channel_faces": {"bonds_to_insulator_anions": 2.375, "bonds_to_insulator_cations": 0.312, "bonds_along_the_face": 0.0, "share_with_under_four_bonds": 0.0}, "largest_force_left_ev_angstrom": 0.081, "quench_ps": 13.8, "structure_from_learned_potential": {"lattice_angstrom": [[12.012, 0.0, 0.0], [0.0, 12.012, 0.0], [0.0, 0.0, 34.214]], "sites_fractional": [["In", 0.0432, 0.036, 0.4382], ["In", 0.2533, 0.2513, 0.4361], ["In", 0.9917, 0.4648, 0.4307], ["In", 0.2643, 0.7766, 0.4362], ["In", 0.4992, 0.0181, 0.4482], ["In", 0.7308, 0.2417, 0.4331], ["In", 0.479, 0.481, 0.4367], ["In", 0.7575, 0.7711, 0.4299], ["P", 0.1314, 0.3657, 0.3901], ["As", 0.3851, 0.1265, 0.3941], ["P", 0.1329, 0.8884, 0.393], ["As", 0.3671, 0.6238, 0.3942], ["P", 0.6178, 0.3785, 0.3934], ["As", 0.877, 0.1183, 0.3964], ["P", 0.6167, 0.8901, 0.3955], ["As", 0.8752, 0.6176, 0.3937], ["In", 0.9995, 0.2439, 0.3501], ["In", 0.2532, 0.007, 0.3495], ["In", 0.0078, 0.7526, 0.3524], ["In", 0.244, 0.5008, 0.349], ["In", 0.5046, 0.2498, 0.3492], ["In", 0.7457, 0.9994, 0.3507], ["In", 0.5044, 0.7519, 0.3521], ["In", 0.7444, 0.5001, 0.3498], ["P", 0.125, 0.125, 0.3072], ["As", 0.375, 0.375, 0.3072], ["P", 0.125, 0.625, 0.3072], ["As", 0.375, 0.875, 0.3072], ["P", 0.625, 0.125, 0.3072], ["As", 0.875, 0.375, 0.3072], ["P", 0.625, 0.625, 0.3072], ["As", 0.875, 0.875, 0.3072], ["In", 0.004, 0.0, 0.2633], ["In", 0.246, 0.25, 0.2633], ["In", 0.004, 0.5, 0.2633], ["In", 0.246, 0.75, 0.2633], ["In", 0.504, 0.0, 0.2633], ["In", 0.746, 0.25, 0.2633], ["In", 0.504, 0.5, 0.2633], ["In", 0.746, 0.75, 0.2633], ["P", 0.125, 0.375, 0.2194], ["As", 0.375, 0.125, 0.2194], ["P", 0.125, 0.875, 0.2194], ["As", 0.375, 0.625, 0.2194], ["P", 0.625, 0.375, 0.2194], ["As", 0.875, 0.125, 0.2194], ["P", 0.625, 0.875, 0.2194], ["As", 0.875, 0.625, 0.2194], ["In", 0.004, 0.25, 0.1755], ["In", 0.246, 0.0, 0.1755], ["In", 0.004, 0.75, 0.1755], ["In", 0.246, 0.5, 0.1755], ["In", 0.504, 0.25, 0.1755], ["In", 0.746, 0.0, 0.1755], ["In", 0.504, 0.75, 0.1755], ["In", 0.746, 0.5, 0.1755], ["P", 0.125, 0.125, 0.1317], ["As", 0.375, 0.375, 0.1317], ["P", 0.125, 0.625, 0.1317], ["As", 0.375, 0.875, 0.1317], ["P", 0.625, 0.125, 0.1317], ["As", 0.875, 0.375, 0.1317], ["P", 0.625, 0.625, 0.1317], ["As", 0.875, 0.875, 0.1317], ["In", 0.9961, 0.0073, 0.0854], ["In", 0.2453, 0.2481, 0.0915], ["In", 0.9928, 0.5127, 0.0882], ["In", 0.2481, 0.7496, 0.0852], ["In", 0.5002, 0.0012, 0.0861], ["In", 0.7533, 0.2448, 0.0888], ["In", 0.4948, 0.5156, 0.089], ["In", 0.7396, 0.7593, 0.085], ["P", 0.1271, 0.3818, 0.0546], ["As", 0.3648, 0.1301, 0.0441], ["P", 0.1242, 0.8859, 0.0415], ["As", 0.3816, 0.6328, 0.0396], ["P", 0.6407, 0.3966, 0.0523], ["As", 0.8692, 0.1316, 0.0375], ["P", 0.6234, 0.8895, 0.0374], ["As", 0.8654, 0.6337, 0.0384], ["In", 0.0168, 0.2746, 0.0039], ["In", 0.2259, 0.0209, 0.994], ["In", 0.0257, 0.7393, 0.0004], ["In", 0.2487, 0.4791, 0.0036], ["In", 0.5067, 0.2795, 0.0186], ["In", 0.7061, 0.0414, 0.9875], ["In", 0.5303, 0.7473, 0.9892], ["In", 0.7643, 0.4731, 0.9961], ["O", 0.4739, 0.1404, 0.847], ["O", 0.1908, 0.9256, 0.5527], ["O", 0.6438, 0.1594, 0.8008], ["O", 0.8504, 0.194, 0.7873], ["O", 0.0705, 0.5321, 0.6422], ["O", 0.1736, 0.9062, 0.7411], ["Si", 0.7754, 0.3061, 0.686], ["Ta", 0.0251, 0.9936, 0.5478], ["O", 0.4571, 0.0523, 0.9225], ["Ta", 0.3923, 0.0276, 0.6258], ["O", 0.1568, 0.3477, 0.9682], ["O", 0.7734, 0.7972, 0.7251], ["O", 0.8914, 0.3387, 0.6646], ["O", 0.6168, 0.0717, 0.5512], ["O", 0.5422, 0.4473, 0.6779], ["O", 0.1597, 0.6143, 0.8183], ["O", 0.92, 0.3175, 0.9151], ["O", 0.842, 0.8543, 0.6478], ["Ta", 0.6288, 0.1134, 0.8536], ["Ta", 0.6519, 0.2074, 0.5223], ["Ta", 0.1637, 0.3293, 0.8486], ["O", 0.2891, 0.9286, 0.9493], ["Ta", 0.4735, 0.8506, 0.8372], ["Si", 0.4042, 0.49, 0.5815], ["Si", 0.1701, 0.8828, 0.5982], ["Ta", 0.1939, 0.0659, 0.7449], ["Si", 0.3902, 0.3327, 0.5118], ["O", 0.2303, 0.4566, 0.8634], ["Ta", 0.0165, 0.422, 0.687], ["Si", 0.8276, 0.8462, 0.7644], ["O", 0.1186, 0.3108, 0.6564], ["O", 0.3153, 0.1934, 0.9492], ["O", 0.3814, 0.279, 0.6771], ["O", 0.2836, 0.2345, 0.8334], ["Ta", 0.4643, 0.9779, 0.7345], ["O", 0.7439, 0.4121, 0.714], ["O", 0.2703, 0.9222, 0.6254], ["O", 0.1594, 0.4398, 0.7161], ["Ta", 0.8767, 0.9989, 0.6249], ["Ta", 0.9976, 0.7864, 0.4929], ["O", 0.9383, 0.6388, 0.5013], ["O", 0.9348, 0.5536, 0.7002], ["Si", 0.1871, 0.2359, 0.9441], ["O", 0.7796, 0.1942, 0.7133], ["O", 0.628, 0.1303, 0.4691], ["O", 0.2003, 0.2344, 0.735], ["O", 0.6142, 0.2038, 0.9022], ["O", 0.9629, 0.3782, 0.7368], ["O", 0.2972, 0.5228, 0.9445], ["O", 0.759, 0.3794, 0.8678], ["Ta", 0.6595, 0.8276, 0.9107], ["O", 0.5077, 0.2732, 0.5188], ["Si", 0.0705, 0.8996, 0.7723], ["O", 0.4606, 0.3862, 0.6047], ["Si", 0.4108, 0.2591, 0.8464], ["O", 0.0493, 0.7334, 0.9401], ["Si", 0.9361, 0.4429, 0.932], ["O", 0.6761, 0.2473, 0.5769], ["O", 0.1602, 0.7455, 0.6016], ["O", 0.6925, 0.36, 0.4926], ["O", 0.1576, 0.2507, 0.8984], ["O", 0.5699, 0.7617, 0.865], ["O", 0.4199, 0.0287, 0.6807], ["O", 0.7921, 0.8007, 0.8807], ["O", 0.9066, 0.8263, 0.4507], ["O", 0.003, 0.3065, 0.8419], ["O", 0.3791, 0.4451, 0.5375], ["Ta", 0.7342, 0.1155, 0.7581], ["O", 0.7092, 0.6231, 0.6764], ["O", 0.49, 0.8382, 0.9361], ["O", 0.5163, 0.6486, 0.7173], ["Si", 0.2119, 0.3667, 0.751], ["O", 0.6866, 0.9613, 0.9344], ["Ta", 0.7726, 0.2507, 0.9198], ["O", 0.1553, 0.3723, 0.7931], ["O", 0.115, 0.1414, 0.9691], ["O", 0.5852, 0.8385, 0.6856], ["O", 0.5209, 0.1503, 0.6207], ["O", 0.4668, 0.3545, 0.9619], ["Ta", 0.8817, 0.5145, 0.7522], ["O", 0.4881, 0.911, 0.609], ["O", 0.4231, 0.3095, 0.8906], ["O", 0.9575, 0.6808, 0.8486], ["O", 0.9333, 0.0873, 0.6591], ["O", 0.3661, 0.0655, 0.5681], ["Ta", 0.5187, 0.7375, 0.4942], ["O", 0.9549, 0.8693, 0.7515], ["O", 0.4243, 0.8202, 0.4609], ["O", 0.4303, 0.7229, 0.6501], ["O", 0.6626, 0.7663, 0.4808], ["Ta", 0.726, 0.7737, 0.6728], ["O", 0.5683, 0.1614, 0.9779], ["Si", 0.993, 0.5226, 0.5166], ["O", 0.4709, 0.3368, 0.8147], ["O", 0.3455, 0.3828, 0.7519], ["O", 0.7534, 0.6004, 0.8531], ["O", 0.5978, 0.0602, 0.7319], ["O", 0.368, 0.7443, 0.8237], ["O", 0.0485, 0.9422, 0.6059], ["O", 0.817, 0.215, 0.5121], ["Ta", 0.1419, 0.59, 0.6011], ["O", 0.3729, 0.3647, 0.4648], ["O", 0.6151, 0.9631, 0.8568], ["O", 0.3469, 0.0619, 0.7569], ["O", 0.8379, 0.4219, 0.797], ["O", 0.1165, 0.1181, 0.541], ["O", 0.0462, 0.5023, 0.9145], ["O", 0.1434, 0.7551, 0.4786], ["O", 0.498, 0.5896, 0.483], ["O", 0.657, 0.7529, 0.6162], ["O", 0.8123, 0.1347, 0.9496], ["Ta", 0.3022, 0.6092, 0.8449], ["Ta", 0.4587, 0.4956, 0.9283], ["O", 0.1448, 0.6117, 0.9888], ["O", 0.4006, 0.8366, 0.7197], ["Ta", 0.5135, 0.3197, 0.6507], ["O", 0.3801, 0.9147, 0.8752], ["O", 0.784, 0.1729, 0.8625], ["O", 0.379, 0.5328, 0.8041], ["O", 0.0162, 0.9633, 0.4921], ["Ta", 0.2299, 0.2188, 0.6719], ["O", 0.5003, 0.9144, 0.7862], ["O", 0.2793, 0.5196, 0.599], ["O", 0.0735, 0.4784, 0.4829], ["O", 0.3663, 0.0298, 0.4876], ["O", 0.98, 0.8296, 0.5448], ["Ta", 0.2736, 0.0839, 0.5269], ["O", 0.7422, 0.5891, 0.7527], ["O", 0.2244, 0.6805, 0.89], ["O", 0.1657, 0.1298, 0.4629], ["O", 0.6683, 0.2816, 0.6575], ["Si", 0.7313, 0.5041, 0.8857], ["O", 0.8276, 0.5213, 0.9206], ["O", 0.0789, 0.0359, 0.7831], ["O", 0.8072, 0.7746, 0.8038], ["O", 0.4766, 0.6004, 0.5851], ["O", 0.276, 0.1485, 0.6274], ["O", 0.978, 0.6183, 0.7768], ["Ta", 0.8564, 0.2976, 0.8283], ["O", 0.2937, 0.2418, 0.5191], ["Si", 0.436, 0.4297, 0.7827], ["O", 0.7253, 0.0549, 0.6206], ["Ta", 0.6274, 0.5321, 0.7194], ["Si", 0.3974, 0.9307, 0.9227], ["O", 0.5112, 0.5874, 0.9656], ["O", 0.8964, 0.0497, 0.57], ["O", 0.8938, 0.4329, 0.5256], ["Si", 0.8275, 0.3454, 0.4985], ["O", 0.5485, 0.4594, 0.7597], ["O", 0.0616, 0.5477, 0.5572], ["Ta", 0.5126, 0.7543, 0.6023], ["Ta", 0.1467, 0.6157, 0.9311], ["Si", 0.4756, 0.7554, 0.6934], ["O", 0.084, 0.8091, 0.806], ["O", 0.9329, 0.4268, 0.9795], ["O", 0.1727, 0.0762, 0.6911], ["Si", 0.6371, 0.1265, 0.5956], ["O", 0.7793, 0.9721, 0.7703], ["O", 0.678, 0.7326, 0.9514], ["O", 0.7177, 0.3502, 0.9559], ["O", 0.8754, 0.3486, 0.4533], ["O", 0.6078, 0.4946, 0.9028], ["Ta", 0.4709, 0.2043, 0.9343], ["Si", 0.8261, 0.7143, 0.8468], ["O", 0.414, 0.5724, 0.8826], ["O", 0.4961, 0.7807, 0.5456], ["Si", 0.046, 0.679, 0.8127]]}, "structure_after_r2scan": {"lattice_angstrom": [[12.012, 0.0, 0.0], [0.0, 12.012, 0.0], [0.0, 0.0, 34.214]], "sites_fractional": [["In", 0.0553, 0.0248, 0.4441], ["In", 0.2432, 0.2563, 0.4365], ["In", 0.9803, 0.4694, 0.4366], ["In", 0.2647, 0.7645, 0.4368], ["In", 0.4946, 0.0185, 0.4487], ["In", 0.7467, 0.2252, 0.4374], ["In", 0.4801, 0.4732, 0.4357], ["In", 0.7503, 0.7671, 0.4296], ["P", 0.1198, 0.3719, 0.3925], ["As", 0.3785, 0.1294, 0.3955], ["P", 0.1366, 0.8838, 0.3945], ["As", 0.3699, 0.6179, 0.3935], ["P", 0.6248, 0.3648, 0.3968], ["As", 0.8897, 0.1087, 0.399], ["P", 0.6129, 0.8923, 0.396], ["As", 0.871, 0.6164, 0.394], ["In", 0.999, 0.2432, 0.3507], ["In", 0.2527, 0.0063, 0.3501], ["In", 0.0059, 0.751, 0.3531], ["In", 0.2408, 0.4975, 0.3494], ["In", 0.5039, 0.2488, 0.3504], ["In", 0.7467, 0.0001, 0.3514], ["In", 0.5039, 0.7511, 0.352], ["In", 0.7405, 0.4943, 0.3509], ["P", 0.125, 0.125, 0.3072], ["As", 0.375, 0.375, 0.3072], ["P", 0.125, 0.625, 0.3072], ["As", 0.375, 0.875, 0.3072], ["P", 0.625, 0.125, 0.3072], ["As", 0.875, 0.375, 0.3072], ["P", 0.625, 0.625, 0.3072], ["As", 0.875, 0.875, 0.3072], ["In", 0.004, 0.0, 0.2633], ["In", 0.246, 0.25, 0.2633], ["In", 0.004, 0.5, 0.2633], ["In", 0.246, 0.75, 0.2633], ["In", 0.504, 0.0, 0.2633], ["In", 0.746, 0.25, 0.2633], ["In", 0.504, 0.5, 0.2633], ["In", 0.746, 0.75, 0.2633], ["P", 0.125, 0.375, 0.2194], ["As", 0.375, 0.125, 0.2194], ["P", 0.125, 0.875, 0.2194], ["As", 0.375, 0.625, 0.2194], ["P", 0.625, 0.375, 0.2194], ["As", 0.875, 0.125, 0.2194], ["P", 0.625, 0.875, 0.2194], ["As", 0.875, 0.625, 0.2194], ["In", 0.004, 0.25, 0.1755], ["In", 0.246, 0.0, 0.1755], ["In", 0.004, 0.75, 0.1755], ["In", 0.246, 0.5, 0.1755], ["In", 0.504, 0.25, 0.1755], ["In", 0.746, 0.0, 0.1755], ["In", 0.504, 0.75, 0.1755], ["In", 0.746, 0.5, 0.1755], ["P", 0.125, 0.125, 0.1317], ["As", 0.375, 0.375, 0.1317], ["P", 0.125, 0.625, 0.1317], ["As", 0.375, 0.875, 0.1317], ["P", 0.625, 0.125, 0.1317], ["As", 0.875, 0.375, 0.1317], ["P", 0.625, 0.625, 0.1317], ["As", 0.875, 0.875, 0.1317], ["In", 0.9978, 0.0049, 0.0854], ["In", 0.2468, 0.2457, 0.0916], ["In", 0.9921, 0.5124, 0.0877], ["In", 0.2491, 0.7479, 0.0855], ["In", 0.5022, 0.998, 0.0863], ["In", 0.7557, 0.2428, 0.0884], ["In", 0.4979, 0.5122, 0.0891], ["In", 0.7411, 0.7569, 0.0847], ["P", 0.124, 0.3763, 0.0554], ["As", 0.3626, 0.1227, 0.0447], ["P", 0.1253, 0.8798, 0.0419], ["As", 0.3766, 0.6229, 0.04], ["P", 0.6423, 0.3947, 0.0519], ["As", 0.8692, 0.1248, 0.0377], ["P", 0.6176, 0.8779, 0.038], ["As", 0.863, 0.6281, 0.0376], ["In", 0.017, 0.2659, 0.0046], ["In", 0.2298, 0.0099, 0.9937], ["In", 0.0271, 0.7307, 0.0011], ["In", 0.2461, 0.4662, 0.0038], ["In", 0.5071, 0.2709, 0.0215], ["In", 0.7041, 0.025, 0.9897], ["In", 0.524, 0.7244, 0.9913], ["In", 0.7571, 0.4708, 0.9931], ["O", 0.4754, 0.1352, 0.8529], ["O", 0.1713, 0.8628, 0.5647], ["O", 0.6431, 0.1522, 0.8034], ["O", 0.8549, 0.1649, 0.7909], ["O", 0.0764, 0.4892, 0.6447], ["O", 0.1536, 0.8685, 0.7346], ["Si", 0.7663, 0.2785, 0.6884], ["Ta", 0.0326, 0.9465, 0.5521], ["O", 0.4645, 0.0317, 0.9284], ["Ta", 0.3762, 0.0148, 0.627], ["O", 0.1593, 0.3318, 0.9691], ["O", 0.7435, 0.7849, 0.7309], ["O", 0.8795, 0.3108, 0.6651], ["O", 0.603, 0.0631, 0.5497], ["O", 0.5486, 0.4265, 0.6763], ["O", 0.1575, 0.5957, 0.8192], ["O", 0.9239, 0.301, 0.9211], ["O", 0.8315, 0.8414, 0.6554], ["Ta", 0.6299, 0.1003, 0.856], ["Ta", 0.639, 0.2056, 0.5236], ["Ta", 0.1619, 0.3145, 0.8498], ["O", 0.2926, 0.9084, 0.9512], ["Ta", 0.4785, 0.8354, 0.8385], ["Si", 0.4083, 0.4784, 0.5843], ["Si", 0.1549, 0.8491, 0.6114], ["Ta", 0.1951, 0.0228, 0.7415], ["Si", 0.384, 0.3382, 0.5129], ["O", 0.2228, 0.4429, 0.8653], ["Ta", 0.0088, 0.3813, 0.6865], ["Si", 0.8123, 0.8269, 0.7682], ["O", 0.0962, 0.2684, 0.6544], ["O", 0.3144, 0.1731, 0.9486], ["O", 0.3831, 0.2648, 0.6812], ["O", 0.2908, 0.23, 0.8363], ["Ta", 0.4686, 0.9431, 0.7326], ["O", 0.7413, 0.3889, 0.7153], ["O", 0.2542, 0.9118, 0.6338], ["O", 0.1736, 0.3702, 0.7114], ["Ta", 0.87, 0.9782, 0.6264], ["Ta", 0.9945, 0.7612, 0.4913], ["O", 0.9405, 0.6089, 0.499], ["O", 0.9353, 0.52, 0.7], ["Si", 0.1868, 0.2197, 0.9445], ["O", 0.7794, 0.1728, 0.7178], ["O", 0.621, 0.1317, 0.4699], ["O", 0.2136, 0.1912, 0.7418], ["O", 0.6172, 0.1861, 0.906], ["O", 0.9661, 0.3477, 0.7375], ["O", 0.2952, 0.5083, 0.9453], ["O", 0.7628, 0.3582, 0.8708], ["Ta", 0.6606, 0.8012, 0.9147], ["O", 0.4922, 0.2623, 0.5196], ["Si", 0.0575, 0.8698, 0.7685], ["O", 0.4539, 0.3666, 0.6056], ["Si", 0.4159, 0.2559, 0.8505], ["O", 0.05, 0.7224, 0.9407], ["Si", 0.936, 0.4295, 0.9353], ["O", 0.6736, 0.2281, 0.5795], ["O", 0.1498, 0.7153, 0.6217], ["O", 0.68, 0.3702, 0.5143], ["O", 0.1549, 0.2344, 0.899], ["O", 0.572, 0.7457, 0.867], ["O", 0.417, 0.0065, 0.6819], ["O", 0.7936, 0.7739, 0.8846], ["O", 0.901, 0.8128, 0.4525], ["O", 0.9992, 0.2933, 0.8446], ["O", 0.3874, 0.4503, 0.5386], ["Ta", 0.73, 0.0939, 0.7618], ["O", 0.7086, 0.6118, 0.6785], ["O", 0.4907, 0.8152, 0.9379], ["O", 0.5089, 0.6247, 0.7152], ["Si", 0.2188, 0.3247, 0.7539], ["O", 0.6881, 0.9347, 0.9377], ["Ta", 0.7772, 0.2316, 0.9227], ["O", 0.1518, 0.3488, 0.7931], ["O", 0.1147, 0.1274, 0.9704], ["O", 0.5646, 0.8267, 0.6916], ["O", 0.5137, 0.131, 0.621], ["O", 0.4613, 0.3356, 0.9653], ["Ta", 0.8769, 0.4869, 0.7513], ["O", 0.4701, 0.8976, 0.6083], ["O", 0.4273, 0.3045, 0.8951], ["O", 0.9555, 0.6564, 0.8494], ["O", 0.9169, 0.0744, 0.6596], ["O", 0.3436, 0.054, 0.57], ["Ta", 0.517, 0.7315, 0.494], ["O", 0.9366, 0.844, 0.751], ["O", 0.4192, 0.8176, 0.4632], ["O", 0.4177, 0.7106, 0.6502], ["O", 0.6596, 0.7679, 0.4814], ["Ta", 0.7116, 0.7636, 0.6767], ["O", 0.5673, 0.1487, 0.9817], ["Si", 0.9972, 0.5001, 0.5203], ["O", 0.4802, 0.3343, 0.8201], ["O", 0.3494, 0.3522, 0.7574], ["O", 0.751, 0.5776, 0.8551], ["O", 0.5995, 0.0349, 0.735], ["O", 0.3678, 0.7303, 0.8272], ["O", 0.0313, 0.9063, 0.6148], ["O", 0.8014, 0.2131, 0.504], ["Ta", 0.141, 0.5659, 0.6065], ["O", 0.3664, 0.3655, 0.4662], ["O", 0.6132, 0.9508, 0.8577], ["O", 0.3443, 0.0128, 0.7573], ["O", 0.8314, 0.3953, 0.7965], ["O", 0.1251, 0.0732, 0.5437], ["O", 0.0431, 0.4908, 0.917], ["O", 0.1392, 0.7255, 0.4759], ["O", 0.5013, 0.5854, 0.4807], ["O", 0.6461, 0.7516, 0.6215], ["O", 0.8124, 0.1117, 0.9513], ["Ta", 0.3008, 0.5952, 0.8455], ["Ta", 0.4546, 0.4732, 0.9288], ["O", 0.1471, 0.6039, 0.9896], ["O", 0.3825, 0.8068, 0.7225], ["Ta", 0.5073, 0.2949, 0.6511], ["O", 0.3871, 0.9025, 0.877], ["O", 0.7856, 0.153, 0.8658], ["O", 0.3753, 0.5193, 0.8037], ["O", 0.0362, 0.931, 0.4946], ["Ta", 0.2204, 0.2096, 0.6773], ["O", 0.5067, 0.8847, 0.7859], ["O", 0.2834, 0.5082, 0.6017], ["O", 0.074, 0.4461, 0.487], ["O", 0.3665, 0.0382, 0.489], ["O", 0.9629, 0.7977, 0.5435], ["Ta", 0.2717, 0.1012, 0.5256], ["O", 0.7414, 0.5662, 0.7522], ["O", 0.2267, 0.6677, 0.891], ["O", 0.1658, 0.1356, 0.4692], ["O", 0.6588, 0.2477, 0.6621], ["Si", 0.7292, 0.4818, 0.8875], ["O", 0.8223, 0.5025, 0.9238], ["O", 0.0798, 0.0026, 0.7804], ["O", 0.8001, 0.7512, 0.8069], ["O", 0.4859, 0.5836, 0.591], ["O", 0.2801, 0.1473, 0.6324], ["O", 0.9732, 0.5874, 0.7776], ["Ta", 0.8554, 0.2749, 0.829], ["O", 0.2805, 0.2593, 0.5255], ["Si", 0.4381, 0.4153, 0.7849], ["O", 0.7162, 0.0271, 0.6178], ["Ta", 0.6241, 0.5118, 0.7175], ["Si", 0.4016, 0.912, 0.9246], ["O", 0.5096, 0.5622, 0.9672], ["O", 0.9059, 0.0188, 0.5718], ["O", 0.8979, 0.4146, 0.5333], ["Si", 0.8106, 0.352, 0.5048], ["O", 0.5467, 0.4447, 0.7597], ["O", 0.0644, 0.5398, 0.5598], ["Ta", 0.5051, 0.7432, 0.6035], ["Ta", 0.1462, 0.6045, 0.9317], ["Si", 0.459, 0.7329, 0.6944], ["O", 0.073, 0.7828, 0.8032], ["O", 0.9321, 0.4208, 0.9829], ["O", 0.1664, 0.0611, 0.6896], ["Si", 0.629, 0.1056, 0.5949], ["O", 0.7736, 0.9533, 0.7788], ["O", 0.6772, 0.7058, 0.9556], ["O", 0.7202, 0.3281, 0.9594], ["O", 0.8419, 0.3764, 0.4586], ["O", 0.6064, 0.4726, 0.9048], ["Ta", 0.4739, 0.186, 0.9371], ["Si", 0.8242, 0.6909, 0.8491], ["O", 0.4115, 0.5499, 0.8826], ["O", 0.4939, 0.7604, 0.5468], ["Si", 0.0405, 0.6535, 0.8123]]}, "definitions": "The barrier for holes is the channel's valence edge less the insulator's, and that for electrons is the insulator's conduction edge less the channel's. By our own rule, the glass's valence edge passes over one filled level for every 20 anions, which in oxides usually puts it 0.2 to 0.7 eV under the highest, and with nitrogen can put it further. Its conduction edge passes over up to as many empty levels that are spread over fewer than ten atoms.", "run_times": ["r²SCAN and HSE06 on the channel's crystal in our DFT code (8 atoms): 118 s on 16 vCPUs (AMD EPYC).", "melt, quench and vibrations of the glass with PET-MAD, 6 runs (99 atoms): 1,942 to 2,043 s each on 4 vCPUs (AMD EPYC).", "r²SCAN relaxation of the glass in our DFT code, 6 runs (99 atoms): 217 to 488 s each on 16 vCPUs (AMD EPYC, Intel Xeon).", "levels of the glass in our DFT code, once with HSE06 and twice with dielectric-dependent PBE0, 6 runs (99 atoms): 219 to 528 s each on 16 vCPUs (AMD EPYC, Intel Xeon).", "melt and quench of the insulator on the channel with PET-MAD, 10 runs (255 atoms): 766 to 1,363 s each on 16 vCPUs (AMD EPYC, Intel Xeon).", "r²SCAN relaxation of the stack in our DFT code, 10 runs (255 atoms): 308 to 618 s each on 16 vCPUs (AMD EPYC, Intel Xeon)."]}